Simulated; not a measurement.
{"formula": "Ba3Ti2O7", "space_group": "I4/mmm", "property": "relaxed structure and formation energy", "method": {"name": "r²SCAN", "program": "dft", "known_error": "On oxides and halides in our tests, it missed measured formation enthalpies by 0.07 eV per atom and volumes by 1% on average. Its competing phases and elements may have used one too. Put on one zero, their energies agreed within 0.13 meV per atom in nine of ten, but about one magnetic run in fifty ended in another state."}, "notes": ["The hull is built from a list of measured and predicted phases of these elements, in the same method. Most of those were relaxed by a learned potential and then loosely by DFT, which in a few left the potential's cell as it was.", "In our tests the cohesive energies of 22 transition metals missed by 0.4 eV per atom on average, and a compound carries its elements' errors in proportion.", "A label such as Ba1 counts that element's sites, in the structure's order.", "The formation energy is relative to bcc Ba, ω-Ti (lower in r²SCAN than its usual form) and O₂ molecules.", "The gap in r²SCAN is typically 20 to 30% too narrow, by our tests."], "caution": "Some of these results are doubtful; see the notes after them.", "structure": {"cell": {"a": 4.004, "c": 21.34}, "sites": [["Ba", "2a", 0, 0, 0], ["Ba", "4e", 0, 0, 0.1833], ["Ti", "4e", 0, 0, 0.405], ["O", "2b", 0, 0, 0.5], ["O", "4e", 0, 0, 0.3142], ["O", "8g", 0, 0.5, 0.0945]], "relaxed_in": "r²SCAN", "before_relaxation": {"source": "a calculated one from the Alexandria database", "space_group": "I4/mmm", "cell": {"a": 4.048, "c": 21.553}, "sites": [["Ba", "2a", 0, 0, 0], ["Ba", "4e", 0, 0, 0.1829], ["Ti", "4e", 0, 0, 0.4049], ["O", "2b", 0, 0, 0.5], ["O", "4e", 0, 0, 0.3141], ["O", "8g", 0, 0.5, 0.0945]]}}, "values": {"formation_energy_eV_per_atom": -3.33, "energy_above_hull_meV_per_atom": 7, "cohesive_energy_eV_per_atom": 6.28, "band_gap_eV": 2.31, "gap_is_direct": false, "least_direct_gap_eV": 2.36, "density_g_per_cm3": 6.01, "volume_Å3_per_atom": 14.26, "magnetic_order": "none", "dimensions_of_bonding": 3, "is_polar": false, "nearest_neighbours_Å": {"Ti–O": 1.94, "Ba–O": 2.76}, "neighbours": {"Ba1": "12 O (4 at 2.83 and 8 at 2.84 Å) [BaO₁₂ cuboctahedron]", "Ba2": "9 O (4 at 2.76, 1 at 2.79 and 4 at 2.83 Å)", "Ti": "6 O (1 at 1.94, 4 at 2.00 and 1 at 2.03 Å) [TiO₆ octahedron]", "O1": "2 Ti at 2.03 Å (180° apart) and 4 Ba at 2.83 Å", "O2": "1 Ti at 1.94 Å and 5 Ba (1 at 2.79 and 4 at 2.83 Å)", "O3": "2 Ti at 2.00 Å (179° apart) and 4 Ba (2 at 2.76 and 2 at 2.84 Å)"}, "shortest_distances_of_other_pairs_Å": {"Ba–Ti": 3.4, "Ba–Ba": 3.91}, "lowest_mixture_of_other_formulas": [{"formula": "Ba2TiO4", "space_group": "P2_1/c", "share_of_atoms": 0.583, "formation_energy_eV_per_atom": -3.286, "structure_is_from": "the Materials Project"}, {"formula": "BaTiO3", "space_group": "R3m", "share_of_atoms": 0.417, "formation_energy_eV_per_atom": -3.408, "structure_is_from": "the Materials Project"}], "energy_above_that_mixture_meV_per_atom": 7}, "notes_on_the_results": {"notes": ["A learned potential took the relaxation's first steps, and DFT finished it. Its relaxation looked for no distortion of lower symmetry, except any that an order of spins or orbitals brings. A separate calculation of its harmonic phonons, in the same method, gave an imaginary mode. That may mean that the crystal would distort at 0 K. These values are for the structure as given.", "Through its 12 O, Ba1 shares faces with 6 Ba and 8 Ti, and corners with 12 Ba. Through its 9 O, Ba2 shares faces with 5 Ba and 4 Ti, edges with 4 Ba, and corners with 8 Ba and 1 Ti. Through its 6 O, Ti shares faces with 8 Ba, and corners with 1 Ba and 5 Ti (Ti–O–Ti 179 to 180°).", "Another structure of this formula, one from the Materials Project in space group Fmm2, lies 2 meV per atom below the crystal, which counts as a tie, and has nearly the same volume.", "The relaxed crystal is itself among the listed phases, one built by analogy with a form of Ba₃Hf₂O₇.", "No moments survive from a start with parallel spins.", "The band gap is indirect, from the zone-boundary point k = (0.5, 0, 0.5) to Γ. The least direct gap lies at the zone-boundary point k = (0, 0, 1). Here k is in the reciprocal axes of the conventional cell."]}, "run_times": {"relaxation_and_ground_state": ["The learned potential PET-MAD, first guess at the structure, which DFT may not use (12 atoms): 11 s on 4 vCPUs (Intel Xeon).", "r²SCAN single point, 2 runs (12 atoms): 6 s (243 k-points) and 9 s (64 k-points, spin-polarised) on 4 vCPUs (AMD EPYC).", "r²SCAN relaxation (12 atoms, 64 k-points, 5 steps): 8 s on 4 vCPUs (AMD EPYC).", "r²SCAN single point with band energies, 3 runs (12 atoms, 64 k-points): from 6 s (bands at 12 k-points) to 12 s (bands at 52 k-points) on 4 vCPUs (AMD EPYC), summing to 28 s.", "Together these used 4.1 vCPU-minutes."]}}